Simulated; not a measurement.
{"property": "hyperfine couplings of a paramagnetic defect, as ESR and ENDOR would see them", "host": "4H-SiC", "formula": "SiC", "defect": "Al on a site of Si next to Al on a site of Si", "symbol": "Al_Si–Al_Si", "charge": 0, "spin_S": "1", "lies_on": "the quasi-cubic site of Si and the quasi-cubic site of Si", "method": "Every coupling is calculated by DFT, and not measured, in the plane-wave PAW program VASP 6.6.1 (a patched build), with the tensors as in Szász, Hornos, Marsman and Gali (Phys. Rev. B 88, 075202). Each is under its method's name: the screened hybrid HSE06; DD-PBE0, an unscreened hybrid with a share of 1/ε∞ = 0.151 of exact exchange (with ε∞ from r²SCAN in our DFT code); the meta-GGA r²SCAN; or the GGA PBEsol. With less exact exchange a trapped carrier tends to spread further. The cell has 160 sites, on r²SCAN's lattice from our DFT code, with the Γ point alone, a cutoff of 400 eV and the PAW files Al_GW, C and Si_GW. The starting structure and the spin came from an earlier search over sites, shapes and spins, in r²SCAN and HSE06 in our DFT code. HSE06 relaxed it at that spin, aiming at forces under 0.05 eV/Å. Each method was then made self-consistent at that one structure and spin, from HSE06's orbitals. To show the one k-point's error, which is probably smaller in the hybrids, PBEsol was also run on a 2×2×2 Monkhorst–Pack mesh. The contact term includes VASP's perturbative term for the core's polarisation at C, which VASP finds with a GGA's potential in every method. It leaves out the frozen core's polarisation at Al and Si. The calculation is scalar-relativistic, with no spin–orbit coupling, and so has no g shift and no orbital term. It has no vibrations either. Nuclear spins, moments and abundances are from EasySpin's table, after Stone (IAEA INDC(NDS)-0658 and 0650).", "lab_check": "For nuclei other than transition-metal guests' own, the method passed its check against 73 measured couplings of 45 centres: HSE06's median error in a coupling's size was 7%, with 65 within 30%. DD-PBE0's was 7%, r²SCAN's 10% and PBEsol's 19%. HSE06's median error in 16 measured quadrupole couplings' sizes was 8%, and 58 of 71 centres had the point group of their source's model. Signs weren't checked, and many of the measured values were read from abstracts or from others' tables. Another 8 measured centres have no finished calculation.", "known_error": "In tests in HSE06 on a few centres, the largest coupling of the atom with the most spin changed by up to 7% in a cell twice as large (5 centres, in SiC, AlN, Si₃N₄ and HfO₂), by up to 3% with a higher cutoff and finer grids (9 centres), and by under 1% when relaxed further (10). In the first two of those tests, weaker couplings changed by up to 11% and 6%. All of those were at the Γ point. For five more centres in smaller cells of InGaZnO₄, In₂O₃ and ZnO, three of them at a mean-value point, the higher cutoff and finer grids changed none by over 4%. In narrower gaps the spin reaches further, and the errors are larger: for Se⁺ in Si, in PBEsol, 512 sites on a mesh changed the nearest Si's coupling by about 20%, and a weaker one by over a factor of two. Each PAW file was tested on a few small radicals or free ions, against all-electron X2C in PySCF in the same functional, with the coupling's operator by our own code. Each isotope below has VASP's error in a for the worst test with s-like spin, and for the worst with pure p or d spin, whose a comes from polarisation alone, where there was such a test. Those errors are percentages of the all-electron HSE06 value, and a positive one lies on the side away from zero. With p or d spin, much of r²SCAN's and PBEsol's difference from HSE06 in a is this error in the core's treatment, so b and the atoms' spins compare the functionals more fairly. The field gradients weren't tested in that way. Quadrupole couplings of B, Zn, Ga, Ge and In may be somewhat off. Searching 61 defects again, with three times the random moves, found a lower state at 7 of their 183 stable charges (4%).", "definitions": "Couplings are for H = S·A·I, with the state's whole spin S, and include the sign of the isotope's magnetic moment. The isotropic part a is the contact term. The axial part b is half of the dipolar principal value of largest size, so an axial tensor has a + 2b along its axis and a − b across it. At g = 2, 28.0 MHz splits a line by 1 mT. Vzz is the electric field gradient's principal value of largest size, and η is |Vxx − Vyy|/|Vzz|. In the methods other than HSE06, b and Vzz are from the principal values whose axes lie nearest to HSE06's. An atom's spin is the net spin, in electrons, of all the space that is nearer to it than to any other atom, so a vacancy's is shared among its neighbours. The parts by angular momentum are those within its PAW sphere, which misses much of a diffuse orbital and can take in some of a neighbour's. Places are in Å from the defect's middle. They and the axes are in the Cartesian frame of the primitive cell below. A small v is a vacancy.", "notes": ["Another state, with S = 0, was relaxed too, and in HSE06 lies 0.07 eV above this one, which is too close to tell which is the ground state.", "In HSE06 13% of the net spin lies on the half of the cell's atoms that are furthest from the defect and from its main spins, so its couplings probably depend on the cell's size.", "In PBEsol on the mesh a level is partly filled, or a filled one lies above an empty one, so there the state isn't a gapped ground state at this spin.", "The quadrupole coupling of Al may be somewhat too small, through its PAW file."], "structure_in_HSE06": {"in_words": "One Al lies on a 4-fold site of Si, with 4 C at 1.96 to 2.00 Å. One Al lies on a 4-fold site of Si, with 4 C at 1.96 to 2.00 Å. Those two atoms are 3.07 Å apart.", "atoms_as_element_x_y_z_spin": ["Al 0.77 1.33 0.00 0.03", "Al -0.77 -1.33 0.00 0.03", "C 0.79 1.31 1.96 0.02", "C -0.75 -1.34 1.96 0.02", "C -0.83 2.25 -0.69 0.08", "C -2.37 -0.41 -0.69 0.08", "C 0.89 -0.52 -0.73 0.36", "C 2.41 2.23 -0.68 0.15", "C -0.74 -3.21 -0.69 0.15"]}, "spin_on_all_atoms_by_element": {"HSE06": {"Al": 0.06, "C": 1.91, "Si": 0.03}, "DD-PBE0": {"Al": 0.06, "C": 1.87, "Si": 0.07}, "r²SCAN": {"Al": 0.05, "C": 1.91, "Si": 0.04}, "PBEsol": {"Al": 0.05, "C": 1.81, "Si": 0.14}, "PBEsol on the mesh": {"Al": 0.07, "C": 1.78, "Si": 0.16}}, "isotopes": {"²⁷Al": {"I": "5/2", "γ/2π_MHz/T": 11.103, "Q_barn": 0.1466, "natural_abundance_percent": 100.0, "tests_on_radicals": {"with s-like spin": {"all_electron_a_in_HSE06_MHz": 640, "VASP's_error_percent": {"HSE06": -1, "r²SCAN": -5, "PBEsol": 0}}, "with pure p spin": {"all_electron_a_in_HSE06_MHz": -118, "VASP's_error_percent": {"HSE06": 4, "r²SCAN": 11, "PBEsol": -4}}, "VASP's_error_in_b_in_HSE06_percent": 0}}, "¹³C": {"I": "1/2", "γ/2π_MHz/T": 10.708, "natural_abundance_percent": 1.07, "tests_on_radicals": {"with s-like spin": {"all_electron_a_in_HSE06_MHz": 288, "VASP's_error_percent": {"HSE06": 1, "r²SCAN": 9, "PBEsol": 5}}, "with pure p spin": {"all_electron_a_in_HSE06_MHz": 83.2, "VASP's_error_percent": {"HSE06": 5, "r²SCAN": 40, "PBEsol": 19}}, "VASP's_error_in_b_in_HSE06_percent": 3}}, "²⁹Si": {"I": "1/2", "γ/2π_MHz/T": -8.465, "natural_abundance_percent": 4.6832, "tests_on_radicals": {"with s-like spin": {"all_electron_a_in_HSE06_MHz": -416, "VASP's_error_percent": {"HSE06": 1, "r²SCAN": -5, "PBEsol": 2}}, "with pure p spin": {"all_electron_a_in_HSE06_MHz": -145, "VASP's_error_percent": {"HSE06": 3, "r²SCAN": -15, "PBEsol": 8}}, "VASP's_error_in_b_in_HSE06_percent": -1}}}, "about_the_shells": "No symmetry was imposed on the runs. The approximate point group has those of the crystal's operations that keep the nearby atoms within 0.07 Å (0.2 Å in a flexible network, if its bonds match), and the main spins and their couplings within 15%, in HSE06 or on a mesh if one was run. Spins and tensors are averaged over it, since the supercell and its k-point often have less symmetry than the defect. Where they split like nuclei by more than that, the group found is too low. A shell is the nuclei of one element that lie about as far from the defect's middle and whose principal values match within about 5% of the largest, by symmetry or by chance. Its values are their mean, and its place, neighbours and axis are those of one of them. Only the defect's own atoms, those with the most spin and the most strongly coupled are given, and none that lies nearly as close to the defect's image in the next cell. The values are for one frozen structure, whose spin can be gathered on fewer atoms than ESR finds. A real centre that hops or tunnels between like distortions shows their average, and one on another of the host's sites may differ.", "approximate_point_group": "Cs", "shells": [{"nucleus": "²⁷Al", "count": 2, "role": "the defect's own", "place_Å": "0.77 1.33 0.00", "from_the_nearest_atom_with_the_most_spin_Å": 1.99, "neighbours": "4 C at 1.96 to 2.00 Å", "spin_on_each_atom": {"HSE06": 0.031, "DD-PBE0": 0.029, "r²SCAN": 0.025, "PBEsol": 0.025, "PBEsol on the mesh": 0.034}, "spin_in_its_sphere_in_HSE06": {"s": -0.004, "p": 0.02, "d": 0.014}, "isotropic_a_MHz": {"HSE06": -22.2, "DD-PBE0": -17.1, "r²SCAN": -12.8, "PBEsol": -7.5, "PBEsol on the mesh": -7.34}, "axial_b_MHz": {"HSE06": 3.44, "DD-PBE0": 2.87, "r²SCAN": 2.39, "PBEsol": 1.99, "PBEsol on the mesh": 2.47}, "principal_values_in_HSE06_MHz": [-27.2, -24.0, -15.3], "axis_of_b_in_HSE06": "0.08 0.98 0.20", "quadrupole_coupling_eQVzz/h_MHz": {"HSE06": 5.25, "DD-PBE0": 4.56, "r²SCAN": 3.94, "PBEsol": 3.47, "PBEsol on the mesh": 4.1}, "η_in_HSE06": 0.43}, {"nucleus": "¹³C", "count": 1, "role": "the one with the most spin in HSE06", "place_Å": "0.89 -0.52 -0.73", "neighbours": "2 Si at 1.83 to 1.84 Å and 2 Al at 1.98 to 1.99 Å", "spin_on_each_atom": {"HSE06": 0.363, "DD-PBE0": 0.313, "r²SCAN": 0.282, "PBEsol": 0.233, "PBEsol on the mesh": 0.266}, "spin_in_its_sphere_in_HSE06": {"s": 0.01, "p": 0.206}, "isotropic_a_MHz": {"HSE06": 12.2, "DD-PBE0": 9.19, "r²SCAN": 17.1, "PBEsol": 6.26, "PBEsol on the mesh": 7.04}, "core's_part_of_a_in_HSE06_MHz": -21.1, "axial_b_MHz": {"HSE06": 14.4, "DD-PBE0": 11.8, "r²SCAN": 10.3, "PBEsol": 7.52, "PBEsol on the mesh": 9.35}, "principal_values_in_HSE06_MHz": [41.0, -6.16, 1.75], "axis_of_b_in_HSE06": "0.50 0.87 0.00"}, {"nucleus": "¹³C", "count": 2, "place_Å": "2.41 2.23 -0.68", "from_the_nearest_atom_with_the_most_spin_Å": 3.15, "neighbours": "3 Si at 1.85 to 1.86 Å and 1 Al at 2.00 Å", "spin_on_each_atom": {"HSE06": 0.146, "DD-PBE0": 0.135, "r²SCAN": 0.125, "PBEsol": 0.11, "PBEsol on the mesh": 0.125}, "spin_in_its_sphere_in_HSE06": {"s": 0.005, "p": 0.086}, "isotropic_a_MHz": {"HSE06": 7.87, "DD-PBE0": 6.09, "r²SCAN": 9.75, "PBEsol": 4.18, "PBEsol on the mesh": 5.61}, "core's_part_of_a_in_HSE06_MHz": -8.83, "axial_b_MHz": {"HSE06": 6.15, "DD-PBE0": 5.58, "r²SCAN": 5.11, "PBEsol": 4.19, "PBEsol on the mesh": 5.17}, "principal_values_in_HSE06_MHz": [20.2, 3.32, 0.13], "axis_of_b_in_HSE06": "0.79 0.59 -0.16"}, {"nucleus": "²⁹Si", "count": 1, "place_Å": "2.35 -1.36 -0.02", "from_the_nearest_atom_with_the_most_spin_Å": 1.84, "neighbours": "4 C at 1.84 to 1.89 Å", "spin_on_each_atom": {"HSE06": 0.004, "DD-PBE0": 0.007, "r²SCAN": 0.005, "PBEsol": 0.011, "PBEsol on the mesh": 0.011}, "spin_in_its_sphere_in_HSE06": {"s": -0.003, "p": -0.002, "d": 0.011}, "isotropic_a_MHz": {"HSE06": 15.3, "DD-PBE0": 12.5, "r²SCAN": 12.0, "PBEsol": 7.11, "PBEsol on the mesh": 6.97}, "axial_b_MHz": {"HSE06": -0.66, "DD-PBE0": -0.69, "r²SCAN": -0.64, "PBEsol": -0.67, "PBEsol on the mesh": -0.58}, "principal_values_in_HSE06_MHz": [16.0, 15.9, 14.0], "axis_of_b_in_HSE06": "0.86 -0.50 0.09"}, {"nucleus": "²⁹Si", "count": 1, "place_Å": "0.81 -0.47 -2.57", "from_the_nearest_atom_with_the_most_spin_Å": 1.83, "neighbours": "4 C at 1.83 to 1.90 Å", "spin_on_each_atom": {"HSE06": 0.0, "DD-PBE0": 0.002, "r²SCAN": 0.0, "PBEsol": 0.006, "PBEsol on the mesh": 0.008}, "spin_in_its_sphere_in_HSE06": {"s": -0.003, "p": -0.007, "d": 0.01}, "isotropic_a_MHz": {"HSE06": 14.8, "DD-PBE0": 12.2, "r²SCAN": 12.5, "PBEsol": 7.44, "PBEsol on the mesh": 8.16}, "axial_b_MHz": {"HSE06": -0.15, "DD-PBE0": -0.11, "r²SCAN": -0.13, "PBEsol": -0.08, "PBEsol on the mesh": -0.03}, "principal_values_in_HSE06_MHz": [15.0, 14.9, 14.5], "axis_of_b_in_HSE06": "0.84 -0.48 -0.26"}, {"nucleus": "²⁹Si", "count": 1, "place_Å": "-2.30 1.32 -0.03", "from_the_nearest_atom_with_the_most_spin_Å": 3.75, "neighbours": "4 C at 1.86 to 1.90 Å", "spin_on_each_atom": {"HSE06": 0.004, "DD-PBE0": 0.006, "r²SCAN": 0.004, "PBEsol": 0.008, "PBEsol on the mesh": 0.008}, "spin_in_its_sphere_in_HSE06": {"s": -0.002, "p": 0.001, "d": 0.008}, "isotropic_a_MHz": {"HSE06": 9.89, "DD-PBE0": 8.14, "r²SCAN": 7.72, "PBEsol": 4.85, "PBEsol on the mesh": 4.27}, "axial_b_MHz": {"HSE06": -0.44, "DD-PBE0": -0.34, "r²SCAN": -0.27, "PBEsol": -0.21, "PBEsol on the mesh": -0.23}, "principal_values_in_HSE06_MHz": [10.8, 9.9, 9.01]}, {"nucleus": "²⁹Si", "count": 2, "place_Å": "0.80 -4.02 -0.02", "from_the_nearest_atom_with_the_most_spin_Å": 3.57, "neighbours": "4 C at 1.86 to 1.89 Å", "spin_on_each_atom": {"HSE06": 0.0, "DD-PBE0": 0.002, "r²SCAN": 0.001, "PBEsol": 0.004, "PBEsol on the mesh": 0.004}, "spin_in_its_sphere_in_HSE06": {"s": -0.002, "p": -0.002, "d": 0.005}, "isotropic_a_MHz": {"HSE06": 8.51, "DD-PBE0": 7.25, "r²SCAN": 7.45, "PBEsol": 4.63, "PBEsol on the mesh": 4.66}, "axial_b_MHz": {"HSE06": -0.34, "DD-PBE0": -0.32, "r²SCAN": -0.28, "PBEsol": -0.27, "PBEsol on the mesh": -0.21}, "principal_values_in_HSE06_MHz": [8.93, 8.78, 7.83], "axis_of_b_in_HSE06": "-0.69 0.72 -0.04"}, {"nucleus": "¹³C", "count": 2, "place_Å": "-2.37 -0.41 -0.69", "from_the_nearest_atom_with_the_most_spin_Å": 3.26, "neighbours": "3 Si at 1.86 Å and 1 Al at 1.97 Å", "spin_on_each_atom": {"HSE06": 0.08, "DD-PBE0": 0.077, "r²SCAN": 0.074, "PBEsol": 0.07, "PBEsol on the mesh": 0.067}, "spin_in_its_sphere_in_HSE06": {"s": 0.002, "p": 0.049}, "isotropic_a_MHz": {"HSE06": 2.47, "DD-PBE0": 1.95, "r²SCAN": 4.54, "PBEsol": 1.58, "PBEsol on the mesh": 1.5}, "core's_part_of_a_in_HSE06_MHz": -5.05, "axial_b_MHz": {"HSE06": 3.21, "DD-PBE0": 2.9, "r²SCAN": 2.65, "PBEsol": 2.28, "PBEsol on the mesh": 2.17}, "principal_values_in_HSE06_MHz": [8.88, -2.04, 0.57], "axis_of_b_in_HSE06": "0.85 -0.53 0.07"}], "zero_field_splitting": {"about": "It's for H = D(Sz² − S(S+1)/3) + E(Sx² − Sy²), and has only the electrons' magnetic dipole interaction, in one spin-polarised determinant. That leaves out spin–orbit coupling, which matters beside heavier atoms, or where two spins share one atom or a diatomic. It isn't corrected for spin contamination, which can change it by tens of per cent. A D or an E under about 150 MHz can be wholly the supercell's, and where E is near D/3, D's sign means little. Unless symmetry makes it zero, a small E beside a large D is rough, and is given only as a bound. It missed its check against 8 measured centres in diamond, SiC and h-BN: HSE06's median error in D's size was 42%, with 6 too large, and PBEsol's was 23%.", "D_MHz": {"HSE06": 1472, "DD-PBE0": 1330, "r²SCAN": 1285, "PBEsol": 1059}, "size_of_E_MHz": {"HSE06": 127, "DD-PBE0": 92, "r²SCAN": 82, "PBEsol": 56}, "axis_in_HSE06": "0.11 -0.07 0.99"}, "agreement_between_methods": {"about": "Each is against HSE06. The overlap is 1 − Σ|s − s′|/Σ(|s| + |s′|) over all atoms, and is 1 where their spins are the same. The counts and the mean are over the shells above that have a principal value of 5 MHz or more in HSE06, and the mean is of the changes' sizes, in the principal value whose axis lies nearest to that of HSE06's largest.", "DD-PBE0": {"overlap_of_the_atoms'_spins": 0.95, "shells_with_the_same_sign_of_a": "8 of 8", "same_strongest_shell": true, "mean_change_in_the_largest_principal_value_percent": 17}, "r²SCAN": {"overlap_of_the_atoms'_spins": 0.92, "shells_with_the_same_sign_of_a": "8 of 8", "same_strongest_shell": true, "mean_change_in_the_largest_principal_value_percent": 16}, "PBEsol": {"overlap_of_the_atoms'_spins": 0.86, "shells_with_the_same_sign_of_a": "8 of 8", "same_strongest_shell": true, "mean_change_in_the_largest_principal_value_percent": 46}}, "host_crystal": {"space_group": "P6_3mc", "primitive_cell_Å": ["3.0779 0.0000 0.0000", "-1.5390 2.6655 0.0000", "0.0000 0.0000 10.0772"], "supercell_matrix": [[0, 4, 0], [2, -1, -1], [-5, -2, 0]], "nearest_image_Å": 12.3}, "run_times": ["a rough start in PBEsol or PBEsol+U, an HSE06 relaxation, and the couplings in HSE06 and then in the three other methods, and in PBEsol on a mesh, in VASP (160 atoms): 5,057 s on 16 vCPUs (Intel Xeon).", "a rough start in PBEsol or PBEsol+U and an HSE06 relaxation of the other state, in VASP (160 atoms): 1,401 s on 16 vCPUs (Intel Xeon)."]}